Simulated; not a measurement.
{"formula": "CdZn2O3", "space_group": "Cc", "property": "spin–orbit splittings at the band edges", "method": {"name": "r²SCAN with spin–orbit coupling", "program": "dft", "known_error": "In our tests on 11 semiconductors with no atom heavier than tellurium, r²SCAN's split-off energies were typically 5% under the measured ones (in Carrier and Wei, arXiv:cond-mat/0403409), while its gaps are usually too narrow, and its spin splittings have had only one test against measurement (Sakano et al., arXiv:1205.3005)."}, "notes": ["The bands, and so the gap, were made self-consistent with spin–orbit coupling, with no atom moved.", "The remaining notes are on the crystal's structure and ground state.", "The gap of an oxide of Zn, Cd, In or tetravalent Sn in r²SCAN is often half the real one."], "caution": "Some of these results are doubtful; see the notes after them.", "values": {"r²SCAN_gap_without_the_coupling_eV": 0.57, "r²SCAN_gap_with_the_coupling_eV": 0.55, "valence_top_at": "Γ", "conduction_bottom_at": "Γ", "valence_spin_splitting_meV": 1, "valence_spin_splitting_coefficient_α_eV_Å": 0.09, "conduction_spin_splitting_meV": 0, "conduction_spin_splitting_coefficient_α_eV_Å": "under 0.05"}, "structure": {"cell": {"a": 5.762, "b": 10.077, "c": 5.715, "beta": 108.59}, "sites": [["Cd", "4a", 0, 0.0877, 0], ["Zn", "4a", 0.0005, 0.4177, 0.0065], ["Zn", "4a", 0.0016, 0.2558, 0.5078], ["O", "4a", 0.0988, 0.4189, 0.3712], ["O", "4a", 0.1405, 0.2671, 0.8738], ["O", "4a", 0.143, 0.0985, 0.4027]], "relaxed_in": "r²SCAN", "starting_structure": "a calculated one from the Alexandria database"}, "ground_state": {"method": "r²SCAN", "program": "dft", "energy_above_hull_meV_per_atom": 47, "magnetic_order": "none"}, "notes_on_the_results": {"notes": ["r²SCAN's gap with the coupling, 0.55 eV, is well under HSE06's with spin–orbit coupling, 1.70, which can make the spin splittings many times too large.", "Without the coupling, the valence edge at Γ has three levels within 22 meV. With it, the second pair of levels there lies 42 meV lower than the first, and the third 52 meV lower. The closest fit to one threefold level has a split-off energy of 43 meV, with the reverse of the coupling's sign in p orbitals. That doesn't count as a value, since unrelated levels can fit so small an energy by chance.", "Without the coupling, the conduction edge isn't a threefold level that lies clear of the other bands, so it gets no split-off energy.", "Spins at the valence edge: the band's two branches lie within 1 meV of each other. Near Γ they part by 2αk, with a linear coefficient α of 0.09 eV Å roughly along [3 0 1] and next to nothing across it. The spins mix Rashba's pattern with Dresselhaus's. Their component along any one axis makes up at most 84% of their squared length, with each direction of k weighted by its splitting squared.", "Spins at the conduction edge: the band's two branches lie within 1 meV of each other. Near Γ they have no splitting that is linear in k, or one with a coefficient under 0.05 eV Å."]}, "run_times": {"this_property": ["r²SCAN+SOC single point with band energies (12 atoms, 96 k-points, with a search for the band edges): 2.2 min on 16 vCPUs (AMD EPYC)."]}}